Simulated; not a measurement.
{"formula": "Ti3SiC2", "space_group": "P6_3/mmc", "property": "the elastic constants, and the bulk, shear and Young's moduli", "method": {"name": "small strains, starting from the crystal as relaxed in optB86b-vdW", "program": "VASP 6.6.1", "run_in": "optB86b-vdW", "as_run": ["VASP strained the relaxed crystal, in optB86b-vdW."], "in_general": "The cell is strained slightly along each independent direction, its atoms are relaxed, and the elastic constants are read from the stresses, in the ground state's own method and magnetic order. The moduli are Hill's means for a dense polycrystal at 0 K. They say how a perfect crystal gives at first, and nothing of when it yields or breaks. Our DFT code, VASP or ABINIT gives the forces and stresses, and our own scripts fit the constants to them. Outside our DFT code they also relax the atoms, and they correct VASP's stress for its cutoff."}, "notes": ["VASP strained the relaxed crystal, in optB86b-vdW."], "structure": {"cell": {"a": 3.062, "c": 17.643}, "sites": [["Ti", "2a", 0, 0, 0], ["Ti", "4f", "1/3", "2/3", 0.135], ["Si", "2b", 0, 0, 0.25], ["C", "4f", "1/3", "2/3", 0.5723]], "relaxed_in": "optB86b-vdW", "starting_structure": "a measured one from the Crystallography Open Database"}, "values": {"bulk_modulus_in_GPa": 191, "shear_modulus_in_GPa": 144, "Young's_modulus_in_GPa": 344}, "notes_on_the_results": {"notes": ["Elastic constants in GPa (atoms relaxed under strains of about 2%, x along a and y in the plane of a and b): C₁₁ = 373, C₁₂ = 91.6, C₁₃ = 107, C₃₃ = 360, C₄₄ = 157.", "A polycrystal, by Hill's mean: bulk modulus 191 GPa, shear modulus 144 GPa, Young's modulus 344 GPa, Poisson's ratio 0.20."]}, "run_times": {"this_calculation": ["The learned potential PET-OMat, finite-difference Hessian to precondition DFT's relaxation, 4 runs (12 atoms): 11 to 15 s each on 4 vCPUs (Intel Xeon), summing to 50 s.", "VASP, optB86b-vdW relaxation in a fixed cell for the elastic constants, 4 runs (12 atoms, 1,444 k-points): from 7.8 min (2 steps) to 31 min (3 steps) on 16 vCPUs (Intel Xeon), summing to 80 min.", "Together these used 21 vCPU-hours."]}}